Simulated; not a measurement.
{"material": "amorphous Ta₂O₅", "defect": "Os in place of Ta", "method": "These results are calculated by density functional theory, in the hybrid HSE06 unless a key names another functional. The film is modelled by 6 periodic cells, with no surface, which were chosen from 8 for a low energy and a wide gap. First the learned potential PET-MAD-S 1.6 quenched them from the melt at about 70 K/ps, with springs to keep hot anions from pairing. r²SCAN then aged each by keeping whichever of over 100 local disturbances lowered it, and r²SCAN+rVV10 relaxed it to zero stress. Plain r²SCAN then relaxed its atoms once more. Each site is a random Ta atom of a cell. The film only relaxes about the defect, and isn't melted or annealed with it, so an impurity that was there during growth may be bonded otherwise. Our plane-wave PAW DFT code relaxed each charge at fixed volume and spin, first in r²SCAN (500 eV) from distorted starts and from the neighbouring charges' structures, and then in HSE06 (450 eV) from the best of those, at Γ. Spin–orbit coupling and zero-point motion are left out. Charged cells have Kumagai and Oba's correction, and vertical levels that of Gake et al., both in our own code, with the film's dielectric constants from perturbation theory in r²SCAN, at Γ in one to three of its cells.", "known_error": "In our tests, mostly on vacancies, H and main-group guests in oxides and nitrides, a site's thermodynamic level in HSE06 moved by 0.05 eV in VASP at the same structures (root mean square), by 0.2 in a cell four times as large, and by 0.2 with 60% more starts, which moved a mean of six sites by 0.1. Most hardly moved, and a few by 1 eV or more. Those starts moved HSE06's vertical levels by 0.4 eV, and formation energies in both HSE06 and r²SCAN by 0.2, apart from two sites in Si₃N₄. Where we compared them, HSE06's gaps of such cells lay from about 1.5 eV under measured ones (SiO₂ and AlN) to about 1 over (Nb₂O₅), so whether a level near an edge is in a real film's gap isn't settled.", "check_against_measurements": "In HSE06, eleven vertical levels in amorphous oxides were 0.9 eV from measured absorption, photoemission and detrapping energies (root mean square), which misses our bar of 0.6, though an absorption also has the attraction that these leave out. The error in a change was 1.2 eV, against 2.1 for predicting none. HSE06's thermodynamic levels in two silicate glasses failed against redox potentials in melts: under 80% of pairs were in order, and changes were worse than predicting none. A melt compensates each charge and these cells don't, and the errors follow the defect's charge, by about 1 eV for each unit.", "definitions": "A level is the Fermi level at which two relaxed charges are equal in energy, whatever barrier lies between them. A vertical level keeps the atoms of its first charge, and has no attraction between electron and hole. Each method's edges are its own highest filled and lowest empty levels of the same cell with nothing added. They can be tail states, and they and the film's own traps can lie on the miscoordinated atoms that a fast quench leaves. U is the level at which a charge gains an electron less that at which it loses one. It is given only at sites where every carrier is on or beside the defect, and the spin on the Os changes in both steps with no bond between anions made or broken, so its mean needn't be the difference of the mean levels. A carrier counts as spread if under about half of it lies in a sphere of 15 atoms' volume. So small a cell can't hold a shallow, hydrogen-like state. A state with no unpaired electron is spin-restricted. Each method has its own state of each charge, which is the lowest that it found, except that one with a spread carrier has to be 0.7 eV lower to count, and one with a carrier trapped elsewhere 0.5 eV. Charges that weren't tried can be lower, as the film itself can trap further carriers. A bond is any contact within 0.45 Å of the covalent radii's sum that no third atom bridges at over 80°. Formation energies have the Fermi level at the method's own valence edge, and exchange atoms with hcp Os and bcc Ta. They leave out what the glass itself gained, where undoing the defect shows a gain. If the Os held all the change, its formal valence would be the charge plus 5. An atom's spin or share is that in its Voronoi cell.", "charges_tried": ["+1", "0", "−1", "−2", "−3"], "site": "2 of 6", "place_angstrom": [9.28, 3.69, 7.79], "bonds_of_the_Ta_that_was_there_in_r2scan": "O at 1.94, O at 1.94, O at 1.97, O at 2.05, O at 2.10, O at 2.14, O at 2.15 Å", "the_host_cells_atoms_by_number_of_bonds_in_r2scan": {"O": {"2": 39, "3": 36}, "Ta": {"5": 3, "6": 19, "7": 7, "8": 1}}, "structure_before_relaxing_made_from_the_r2scan_host": {"lattice_angstrom": [[10.972, 0.326, 0.178], [0.326, 10.692, 0.306], [0.178, 0.302, 11.403]], "positions_angstrom": {"O1": [9.12, 1.11, 5.41], "O2": [6.64, 9.66, 9.04], "O3": [6.94, 6.23, 7.43], "O4": [2.41, 11.3, 6.2], "O5": [-0.69, 6.85, 5.86], "O6": [0.71, 10.57, 8.87], "O7": [4.7, 2.61, 10.35], "O8": [5.0, 7.22, 8.99], "O9": [5.05, 10.96, 4.93], "O10": [4.13, 5.21, 5.41], "O11": [1.78, 2.2, 9.85], "O12": [7.24, 2.14, 0.61], "O13": [6.12, 8.64, 3.87], "O14": [2.3, 6.56, 7.61], "O15": [3.1, 6.68, 10.69], "O16": [1.21, -0.17, 0.06], "O17": [9.2, 5.9, 4.28], "O18": [11.85, 8.94, 10.78], "O19": [10.72, 2.73, 11.84], "O20": [6.11, 3.66, 3.48], "O21": [3.36, 7.73, 4.37], "O22": [10.75, 1.38, 3.61], "O23": [0.74, 7.41, 3.54], "O24": [1.09, 4.45, 0.43], "O25": [10.9, 8.22, 8.24], "O26": [6.83, 5.93, 4.72], "O27": [7.34, 10.65, 6.46], "O28": [9.76, 2.86, 9.66], "O29": [2.49, 4.42, 9.53], "O30": [5.36, 8.13, 11.57], "O31": [5.08, 6.54, 2.51], "O32": [4.83, 9.87, 7.11], "O33": [9.37, 0.71, 1.64], "O34": [8.5, 4.32, 6.14], "O35": [7.92, 8.31, 6.05], "O36": [9.06, 9.84, 4.25], "O37": [0.17, 4.16, 8.31], "O38": [1.68, 2.04, 1.8], "O39": [10.62, 2.53, 6.91], "O40": [9.73, 5.13, 11.0], "O41": [7.64, 4.14, 8.94], "O42": [5.32, 7.67, 6.09], "O43": [-1.21, 10.54, 10.7], "O44": [2.3, 7.06, 1.43], "O45": [9.37, 5.84, 7.84], "O46": [1.03, 5.11, 5.94], "O47": [9.27, 8.24, 10.52], "O48": [0.05, 4.51, 2.79], "O49": [8.17, 2.11, 7.61], "O50": [3.13, 0.96, 8.37], "O51": [4.05, 9.06, 2.14], "O52": [7.53, 6.54, 10.31], "O53": [1.52, 9.93, 2.88], "O54": [2.13, 5.14, 3.78], "O55": [3.35, 3.11, 3.4], "O56": [2.87, 3.1, 7.06], "O57": [10.34, 6.9, 1.13], "O58": [4.72, 1.64, 1.7], "O59": [1.23, 2.74, 4.7], "O60": [5.44, 5.37, 10.97], "O61": [3.26, 9.29, 9.56], "O62": [6.61, 10.23, 1.36], "O63": [3.38, 4.55, 1.39], "O64": [5.05, 10.72, 10.9], "O65": [4.38, 2.5, 5.35], "O66": [4.72, 4.62, 8.47], "O67": [7.19, 1.25, 9.94], "O68": [7.52, 7.62, 1.45], "O69": [7.94, 5.13, 1.75], "O70": [11.21, 10.17, 6.13], "O71": [0.66, 6.06, 9.71], "O72": [6.82, 1.14, 3.43], "O73": [8.72, 3.01, 3.49], "O74": [9.09, 10.19, 8.16], "O75": [5.35, 1.66, 7.69], "Ta76": [2.46, 8.34, 2.86], "Ta77": [4.45, 6.31, 12.17], "Ta78": [7.82, 4.61, 3.48], "Ta79": [5.12, 9.08, 9.89], "Ta80": [0.24, 5.82, 4.24], "Ta81": [0.33, 6.09, 7.58], "Ta82": [2.77, 3.79, 5.21], "Ta83": [5.98, 8.61, 1.94], "Ta84": [0.95, 6.64, -0.04], "Ta85": [8.39, 6.34, 6.15], "Ta86": [1.78, 3.88, 2.24], "Ta87": [0.42, 0.71, 1.55], "Ta88": [5.6, 1.16, 0.05], "Ta89": [11.29, 4.23, 10.46], "Ta90": [8.83, 1.56, -0.27], "Ta91": [9.37, 9.85, 6.15], "Ta92": [8.78, 6.74, 11.74], "Ta93": [8.68, 1.03, 3.46], "Ta94": [0.26, 1.14, 5.36], "Ta95": [10.26, 9.46, 9.58], "Ta96": [5.11, 2.06, 3.51], "Ta97": [3.45, 2.87, 8.94], "Ta98": [7.32, 11.47, 8.37], "Ta99": [3.45, 6.04, 8.92], "Ta100": [6.5, 5.53, 9.11], "Ta101": [6.09, 9.38, 5.7], "Ta102": [3.84, 0.93, 6.44], "Ta103": [4.97, 6.63, 4.59], "Ta104": [2.15, 10.82, 9.91], "Os105": [9.28, 3.69, 7.79]}}, "gap_in_hse06_ev": 4.84, "gap_in_r2scan_ev": 3.73, "levels": [{"charges": "+1/0", "above_valence_edge_in_hse06_ev": 1.99, "below_conduction_edge_in_hse06_ev": 2.85, "above_valence_edge_in_r2scan_ev": 1.46}, {"charges": "0/−1", "above_valence_edge_in_hse06_ev": 3.12, "below_conduction_edge_in_hse06_ev": 1.72, "above_valence_edge_in_r2scan_ev": 2.47}, {"charges": "−1/−2", "above_valence_edge_in_hse06_ev": 3.84, "below_conduction_edge_in_hse06_ev": 1.0, "above_valence_edge_in_r2scan_ev": 3.05}, {"charges": "−2/−3", "above_valence_edge_in_hse06_ev": 4.74, "below_conduction_edge_in_hse06_ev": 0.11, "above_valence_edge_in_r2scan_ev": 3.76}], "vertical_levels": [{"from_charge": "+1", "to_charge": "0", "above_valence_edge_in_hse06_ev": 3.04, "below_conduction_edge_in_hse06_ev": 1.81}, {"from_charge": "0", "to_charge": "+1", "above_valence_edge_in_hse06_ev": 1.02, "below_conduction_edge_in_hse06_ev": 3.82}, {"from_charge": "0", "to_charge": "−1", "above_valence_edge_in_hse06_ev": 3.83, "below_conduction_edge_in_hse06_ev": 1.01}, {"from_charge": "−1", "to_charge": "0", "above_valence_edge_in_hse06_ev": 2.39, "below_conduction_edge_in_hse06_ev": 2.46}, {"from_charge": "−1", "to_charge": "−2", "above_valence_edge_in_hse06_ev": 4.51, "below_conduction_edge_in_hse06_ev": 0.33}, {"from_charge": "−2", "to_charge": "−1", "above_valence_edge_in_hse06_ev": 3.19, "below_conduction_edge_in_hse06_ev": 1.66}, {"from_charge": "−3", "to_charge": "−2", "above_valence_edge_in_hse06_ev": 4.24, "below_conduction_edge_in_hse06_ev": 0.6}], "u_by_charge_in_hse06_ev": {"0": 1.13, "−1": 0.72, "−2": 0.89}, "states_in_hse06": [{"charge": "+1", "unpaired_electrons": 2, "carriers": "on or beside the defect", "lowest_of_the_charges_tried_at_fermi_levels": "below 1.99 eV", "formation_energy_in_r2scan_ev": 6.33, "correction_included_in_hse06_ev": 0.07, "bonds_of_the_added_Os": "O at 1.76, O at 1.82, O at 1.84, O at 1.92, O at 2.00, O at 2.03 Å", "atoms_with_most_spin": [{"atom": "Os105", "spin": 1.2}, {"atom": "O49", "spin": 0.19, "from_the_added_atom_angstrom": 1.8, "bonds": "Os at 1.84, Ta at 1.87 Å"}, {"atom": "O34", "spin": 0.18, "from_the_added_atom_angstrom": 1.8, "bonds": "Os at 1.76, Ta at 2.19 Å"}, {"atom": "O39", "spin": 0.12, "from_the_added_atom_angstrom": 1.8, "bonds": "Os at 1.82, Ta at 1.94 Å"}], "other_minima": [{"uncorrected_energy_over_this_in_hse06_ev": 0.31, "unpaired_electrons": 2}], "unpaired_electrons_tried_in_either_method": [0, 2], "starts": {"HSE06": 2, "r²SCAN": 10}, "largest_force_ev_per_angstrom": 0.018, "relaxed_positions_of_atoms_that_moved_over_0.15_angstrom": {"O5": [-0.97, 7.44, 5.44], "O17": [9.16, 5.75, 4.47], "O20": [6.03, 3.7, 3.35], "O25": [11.19, 8.38, 8.23], "O34": [8.81, 4.42, 6.6], "O35": [7.71, 8.33, 6.09], "O37": [-0.13, 4.27, 8.37], "O39": [10.66, 2.4, 7.12], "O41": [7.84, 4.15, 8.98], "O45": [9.42, 6.61, 7.75], "O46": [0.67, 5.44, 6.01], "O48": [0.02, 4.66, 2.78], "O54": [2.04, 5.12, 3.92], "O59": [1.12, 2.85, 4.92], "O63": [3.35, 4.65, 1.53], "O73": [8.63, 3.09, 3.63], "Ta80": [0.16, 5.95, 4.23], "Ta81": [0.33, 6.2, 7.77], "Ta85": [8.37, 6.52, 6.17], "Ta91": [9.45, 9.66, 6.04], "Os105": [9.34, 3.37, 7.92]}}, {"charge": "0", "unpaired_electrons": 3, "carriers": "on or beside the defect", "lowest_of_the_charges_tried_at_fermi_levels": "above 1.99 eV and below 3.12 eV", "formation_energy_in_r2scan_ev": 7.79, "bonds_of_the_added_Os": "O at 1.85, O at 1.86, O at 1.91, O at 1.97, O at 1.98, O at 2.02 Å", "atoms_with_most_spin": [{"atom": "Os105", "spin": 1.89}, {"atom": "O34", "spin": 0.32, "from_the_added_atom_angstrom": 1.9, "bonds": "Os at 1.86, Ta at 2.04 Å"}, {"atom": "O49", "spin": 0.17, "from_the_added_atom_angstrom": 1.9, "bonds": "Ta at 1.85, Os at 1.85 Å"}, {"atom": "O39", "spin": 0.14, "from_the_added_atom_angstrom": 1.9, "bonds": "Ta at 1.85, Os at 1.91 Å"}], "unpaired_electrons_tried_in_either_method": [1, 3], "starts": {"HSE06": 1, "r²SCAN": 9}, "largest_force_ev_per_angstrom": 0.018, "relaxed_positions_of_atoms_that_moved_over_0.15_angstrom": {"O5": [-0.96, 7.41, 5.47], "O25": [11.2, 8.39, 8.24], "O28": [9.83, 2.73, 9.7], "O34": [8.8, 4.47, 6.46], "O35": [7.71, 8.31, 6.09], "O37": [-0.14, 4.28, 8.38], "O39": [10.65, 2.41, 7.05], "O41": [7.82, 4.2, 8.99], "O45": [9.4, 6.61, 7.79], "O46": [0.66, 5.43, 6.02], "O54": [2.04, 5.13, 3.92], "O59": [1.16, 2.84, 4.85], "O63": [3.34, 4.66, 1.52], "Ta80": [0.16, 5.96, 4.22], "Ta81": [0.31, 6.21, 7.77], "Ta91": [9.42, 9.66, 6.03], "Os105": [9.3, 3.45, 7.93]}}, {"charge": "−1", "unpaired_electrons": 2, "carriers": "on or beside the defect", "lowest_of_the_charges_tried_at_fermi_levels": "above 3.12 eV and below 3.84 eV", "formation_energy_in_r2scan_ev": 10.25, "correction_included_in_hse06_ev": 0.07, "bonds_of_the_added_Os": "O at 1.89, O at 1.89, O at 1.96, O at 1.97, O at 2.02, O at 2.08 Å", "atoms_with_most_spin": [{"atom": "Os105", "spin": 1.39}, {"atom": "O34", "spin": 0.21, "from_the_added_atom_angstrom": 1.9, "bonds": "Os at 1.89, Ta at 1.95 Å"}], "other_minima": [{"uncorrected_energy_over_this_in_hse06_ev": 0.41, "unpaired_electrons": 0}], "unpaired_electrons_tried_in_either_method": [0, 2, 4], "starts": {"HSE06": 2, "r²SCAN": 11}, "largest_force_ev_per_angstrom": 0.02, "relaxed_positions_of_atoms_that_moved_over_0.15_angstrom": {"O25": [11.1, 8.34, 8.25], "O34": [8.85, 4.46, 6.38], "O37": [-0.04, 4.3, 8.31], "O39": [10.72, 2.4, 7.01], "O41": [7.79, 4.2, 8.99], "O45": [9.32, 6.5, 7.97], "O49": [7.99, 2.13, 7.6], "Os105": [9.32, 3.44, 7.91]}}, {"charge": "−2", "unpaired_electrons": 1, "carriers": "on or beside the defect", "lowest_of_the_charges_tried_at_fermi_levels": "above 3.84 eV and below 4.74 eV", "formation_energy_in_r2scan_ev": 13.31, "correction_included_in_hse06_ev": 0.27, "bonds_of_the_added_Os": "O at 1.93, O at 1.97, O at 1.99, O at 1.99, O at 2.04, O at 2.11 Å", "atoms_with_most_spin": [{"atom": "Os105", "spin": 0.77}], "other_minima": [{"uncorrected_energy_over_this_in_hse06_ev": 0.85, "unpaired_electrons": 3, "carriers": "some trapped elsewhere in the film"}], "unpaired_electrons_tried_in_either_method": [1, 3, 5], "starts": {"HSE06": 2, "r²SCAN": 11}, "largest_force_ev_per_angstrom": 0.021, "relaxed_positions_of_atoms_that_moved_over_0.15_angstrom": {"O25": [11.11, 8.33, 8.26], "O28": [9.9, 2.78, 9.73], "O34": [8.85, 4.49, 6.33], "O37": [0.03, 4.29, 8.32], "O39": [10.73, 2.38, 7.0], "O41": [7.81, 4.21, 9.0], "O45": [9.33, 6.48, 7.97], "O49": [7.96, 2.13, 7.6], "Os105": [9.35, 3.42, 7.93]}}, {"charge": "−3", "unpaired_electrons": 0, "carriers": "on or beside the defect", "lowest_of_the_charges_tried_at_fermi_levels": "above 4.74 eV", "formation_energy_in_r2scan_ev": 17.07, "correction_included_in_hse06_ev": 0.61, "bonds_of_the_added_Os": "O at 1.91, O at 1.99, O at 2.02, O at 2.04, O at 2.05, O at 2.12 Å", "other_minima": [{"uncorrected_energy_over_this_in_hse06_ev": 0.2, "unpaired_electrons": 2, "carriers": "some trapped elsewhere in the film"}, {"uncorrected_energy_over_this_in_hse06_ev": 0.91, "unpaired_electrons": 4, "carriers": "some trapped elsewhere in the film"}], "unpaired_electrons_tried_in_either_method": [0, 2, 4], "starts": {"HSE06": 3, "r²SCAN": 11}, "largest_force_ev_per_angstrom": 0.04, "relaxed_positions_of_atoms_that_moved_over_0.15_angstrom": {"O25": [11.13, 8.31, 8.27], "O28": [9.95, 2.75, 9.77], "O34": [8.86, 4.51, 6.31], "O37": [0.05, 4.28, 8.33], "O39": [10.74, 2.36, 6.96], "O41": [7.83, 4.23, 9.01], "O45": [9.32, 6.48, 7.97], "O49": [7.98, 2.14, 7.65], "Os105": [9.37, 3.41, 7.95]}}]}